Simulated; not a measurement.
{"formula": "TaNb14Ru", "space_group": "P4/mmm", "property": "relaxed structure and formation energy", "method": {"name": "r²SCAN", "program": "dft", "known_error": "On alloys and other crystals with few anions or none in our tests, it missed measured formation enthalpies by 0.05 eV per atom and volumes by 1.5% on average. Its competing phases and elements may have used any of our builds. Put on one zero, their energies agreed within 0.13 meV per atom in nine of ten, but about one magnetic run in fifty ended in another state."}, "notes": ["A learned potential took the relaxation's first steps, and DFT finished it. No distortion of lower symmetry was looked for, except any that an order of spins or orbitals brings, so the crystal may be unstable against one.", "The values with spin–orbit coupling rest on a further run, with no atom moved. All the others leave it out.", "The hull is built from a list of measured and predicted phases of these elements, in the same method. Most of those were relaxed by a learned potential and then loosely by DFT, which in a few left the potential's cell as it was.", "In our tests the cohesive energies of 22 transition metals missed by 0.4 eV per atom on average, and a compound carries its elements' errors in proportion.", "The states at the Fermi level are averaged over about 0.1 eV.", "A label such as Nb1 counts that element's sites, in the structure's order.", "The formation energy is relative to bcc Ta, bcc Nb and hcp Ru.", "Our list of phases has no other structure of this formula, so none was compared."], "values": {"formation_energy_eV_per_atom": -0.071, "energy_above_hull_meV_per_atom": 7, "cohesive_energy_eV_per_atom": 6.59, "band_gap_eV": 0.0, "states_at_fermi_level_per_eV_per_atom": 1.18, "unenhanced_sommerfeld_coefficient_mJ_per_K2_per_mol_of_atoms": 2.79, "density_g_per_cm3": 9.3, "volume_Å3_per_atom": 17.67, "magnetic_order": "none", "formation_energy_with_spin_orbit_eV_per_atom": -0.072, "band_gap_with_spin_orbit_eV": 0.0, "states_at_fermi_level_with_spin_orbit_per_eV_per_atom": 1.19, "dimensions_of_bonding": 3, "is_polar": false, "nearest_neighbours_Å": {"Nb–Ru": 2.8, "Nb–Nb": 2.83, "Ta–Nb": 2.86}, "neighbours": {"Ta": "14 Nb (8 at 2.86 and 6 at 3.28 Å)", "Nb1": "12 Nb (8 at 2.88 and 4 at 3.28 Å) and 2 Ta at 3.28 Å", "Nb2": "12 Nb (8 at 2.83 and 4 at 3.28 Å) and 2 Ru at 3.28 Å", "Nb3": "14 Nb (8 at 2.85 and 6 at 3.28 Å)", "Nb4": "10 Nb (8 at 2.83 and 2 at 3.28 Å), 2 Ta at 3.28 Å and 2 Ru at 3.28 Å", "Nb5": "1 Ru at 2.80 Å, 12 Nb (6 at 2.83 to 2.88 and 6 at 3.23 to 3.33 Å) and 1 Ta at 2.86 Å", "Ru": "14 Nb (8 at 2.80 and 6 at 3.28 Å)"}, "lowest_mixture_of_other_formulas": [{"formula": "Nb", "share_of_atoms": 0.438}, {"formula": "Nb8Ru", "space_group": "I4/mmm", "share_of_atoms": 0.422, "formation_energy_eV_per_atom": -0.13, "structure_is_from": "OQMD"}, {"formula": "Ta4Nb4Ru", "space_group": "I4/mmm", "share_of_atoms": 0.141, "formation_energy_eV_per_atom": -0.165, "structure_is_from": "Alexandria"}], "energy_above_that_mixture_meV_per_atom": 7}, "structure": {"cell": {"a": 6.569, "c": 6.553}, "sites": [["Ta", "1a", 0, 0, 0], ["Nb", "1b", 0, 0, 0.5], ["Nb", "1d", 0.5, 0.5, 0.5], ["Nb", "2e", 0, 0.5, 0.5], ["Nb", "2f", 0, 0.5, 0], ["Nb", "8r", 0.2536, 0.2536, 0.2468], ["Ru", "1c", 0.5, 0.5, 0]], "relaxed_in": "r²SCAN", "before_relaxation": {"source": "a calculated one from the Alexandria database", "space_group": "P4/mmm", "cell": {"a": 6.592, "c": 6.581}, "sites": [["Ta", "1a", 0, 0, 0], ["Nb", "1b", 0, 0, 0.5], ["Nb", "1d", 0.5, 0.5, 0.5], ["Nb", "2e", 0, 0.5, 0.5], ["Nb", "2f", 0, 0.5, 0], ["Nb", "8r", 0.2527, 0.2527, 0.2473], ["Ru", "1c", 0.5, 0.5, 0]]}}, "notes_on_the_results": {"notes": ["The relaxed crystal is itself among the listed phases, one from Alexandria.", "No lower state came from starting with parallel or opposed spins."]}, "run_times": {"relaxation_and_ground_state": ["The learned potential PET-MAD, first guess at the structure, which DFT may not use (16 atoms): 14 s on 4 vCPUs (AMD EPYC).", "r²SCAN single point, 13 runs (16 atoms): from 14 s (108 k-points, light settings) to 34 s (108 k-points, spin-polarised, light settings) on 4 vCPUs (AMD EPYC), summing to 5.5 min.", "r²SCAN single point (16 atoms, 686 k-points): 16 s on 16 vCPUs (AMD EPYC).", "r²SCAN relaxation (16 atoms, 128 k-points, 5 steps): 13 s on 16 vCPUs (AMD EPYC).", "r²SCAN single point with band energies (16 atoms, 150 k-points, bands at 98 k-points): 15 s on 16 vCPUs (AMD EPYC).", "r²SCAN single point with density of states (16 atoms, 5×5×5 k-mesh, 10×10×10 k-mesh for the density of states): 16 s on 16 vCPUs (AMD EPYC).", "r²SCAN+SOC single point with density of states (16 atoms, 5×5×5 k-mesh, 10×10×10 k-mesh for the density of states): 50 s on 16 vCPUs (AMD EPYC).", "Together these used 52 vCPU-minutes."]}}